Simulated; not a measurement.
{"film": "Ni", "face": "Ni(111)", "precursor": "Ni(acac)2", "co_reactants": ["CH3OH"], "abbreviations": {"Hacac": "acetylacetone (enol), C5H8O2", "acac": "acetylacetonate, C5H7O2"}, "about": "A calculated cycle of thermal atomic layer deposition (ALD), in growth on one face of the film itself, so it says nothing of nucleation on another material. Its values are calculated, and use a measurement only where they say so. The precursor and the process may never have been tried, and volatility wasn't calculated. * marks an adsorbed species, (g) a gas and (s) a solid. Formulas show which atoms are joined, and no multiple bonds.", "caveat": "In rev-vdW-DF2's tests of this slab with Cl, CO and an adatom, a finer k-mesh than the energies' moved an energy of adsorption by up to 0.01 eV (0.8%), a wider cell (where the site was the same) by 0.007 eV (0.4%), and more held layers by 0.01 eV (0.6%), where the percentages are of those energies' mean size. r²SCAN+rVV10 makes the clean slab a stronger magnet than rev-vdW-DF2 does (0.81 μB an atom against 0.65), and can stand apart on it: counted from CH₄ and H₂, it puts a C atom 0.48 eV higher, against at most 0.13 on the pure metals without spin.", "series": ["Thermal ALD on Ni(111) with CH3OH, in which the metal's precursor changes", "Thermal ALD on Ni(111) from Ni(acac)2, in which the co-reactant changes", "Thermal ALD from Ni(acac)2 and CH3OH, in which the film or its face changes"], "conditions": "Ni(acac)2 at 10 Pa for 2 s, then CH3OH at 100 Pa for 10 s, each followed by 5 s in vacuum.", "method": {"slab": "The slab was cut from the crystal at rev-vdW-DF2's lattice (a = 3.497 Å), and is 6.1 Å thick, with its lowest 50% of atoms held. It's a magnet in rev-vdW-DF2, with up to 0.7 μB on an atom, and the learned potentials that proposed its structures take no spin.", "dft": "Plane-wave PAW DFT in our DFT code. Each adsorbed fragment and each step was calculated alone on a slab about 11 to 14 Å wide. Learned potentials proposed poses and paths, and rev-vdW-DF2 gave the structures and the adsorbates' harmonic vibrations. r²SCAN+rVV10, optB88-vdW and RPBE are single points on those. optB88-vdW is close kin to rev-vdW-DF2, so their agreement shows little. RPBE has no dispersion, and can leave a molecule unbound on those structures, which acts as a false barrier to its landing, so its kinetics means little for bulky precursors.", "network": "The steps were listed by rule: the loss of each ligand, the scissions of small fragments, chosen transfers of H and of ligands, and the ways to volatile products. A step outside that list may be faster. A metal complex or silane that any of our cycles doses is taken only in the pose in which it lands, even where a step makes it on the face. Some have a form that is lower by 0.2 to about 2 eV, so such a step can be far too slow. A larger ligand breaks down only by the one or two routes that a rough search with the learned potential PET-MAD found easiest, and takes H in one order. That choice matters: for one Ru precursor, adding other cycles' carbon fragments cut the growth 7 to 600 times, and the precursor's own deposition thousands of times.", "rates": "Harmonic transition-state theory, on the adsorbates' own modes less a saddle's lowest, with those under 50 cm⁻¹ raised to that, and ideal gases with their full entropy. There's no tunnelling, and equivalent paths count once. Diffusion and a molecule's landing in its adsorbed state are assumed to have no barrier. An atom joins or leaves a solid, with no barrier, as a bare adatom. On a flat face a lone one usually lies well above the solid, so the last ligand may leave more easily at a real step or island. A metal atom can also do so with one of the face's O, as at a kink, and in a further run with one halogen. Either can give etching, which may or may not be real. Where DFT's layers of a compound film's own elements, or of Al or Zn, gather into islands, atoms also pass straight between those and the solids, which can speed etching as well as growth, though a step's values are a lone adatom's. Other atoms first have to leave theirs.", "simulation": "Our own mean-field rate equations, with 15 sites a nm² and nothing fitted to measurements, ran from the clean face for up to 100 cycles. Residues can go on building up for thousands, so even a growth that isn't marked as still changing may later fall, or stop. By-products never return, one with a metal, Si or B but no C or H leaves no faster than its vapour pressure in that functional allows (where it isn't also a reactant, and the calculated solids and 100 Pa of O2 can make it up; RPBE's is often many powers of ten above the others', and can give false etching), and the face keeps its structure. In a cycle, residues stay on top and block the face, and a solid that their chemical potentials favour is only noted. The precursor was also run by itself, on the steps that all its cycles on this face share, and once more with its metal's carbides, nitrides, oxides and phosphides free to grow and one atomic layer of the film within reach. Any carbon of its own can also become graphite, with no barrier, in a third such run, and in no other. In those three its own O, and its N except on a nitride, are crowded as its other fragments are. No other solid has a surface of its own, so the model can miss the growth of an oxide that ends a real window. The cycles ended sooner only where they repeated exactly, or were very slow to integrate. Any others are marked as still changing if their deposit varied by over 5% plus 0.005 atoms a nm² in the last 30, unless they swing. A swing's mean can depend on the time steps. Bare foreign adatoms that are under 1e-20 a site name no solid, unless the face also holds islands of them, or bare carbon chains.", "crowding": "A fragment's binding weakens as in DFT's layers of it, or of one with the same two or more atoms other than H, and steeply beyond the densest, which a small cell can make too sharp for a large ligand. Any other, and NH3, is raised by the layer's spreading pressure times its van der Waals footprint, and if it's volatile by at most its binding. Any attraction in DFT's layers is left out, unless single atoms gather into islands. A gas with a calculated vapour pressure counts as volatile above 1e-4 Pa, a sharp switch that can itself start or stop the growth. Only this cycle's own layers lend their curves, so another cycle on this face may crowd the same fragment differently. A molecule that may lie on top of the layer takes almost no room, so one that evaporates slowly can pile up past a layer. A metal complex's saddle is raised as its reactants are, and any other by the mean of its two sides. There are no hydrogen bonds between unlike species, so NH3 and H2O are hindered too much. In 5678 of our rev-vdW-DF2 calculations of a fragment or a saddle in a layer of another, made after this rule was chosen, the mean rise was 0.52 eV, and 0.80 eV by this rule, whose mean error was 0.50 eV (77% of the rises' mean size). 40% of those layers were of O, CO, Cl or F, and 75% on pure metals. A full layer can jam, since a step's products need their whole size in it, which can give a false lack of growth. Growth can be very sensitive to those sizes: making one residue 7% smaller cut one cycle's a hundredfold, and giving fragments that differ only in H their own sizes, in place of one, moved some onsets by over 200 K, in several functionals alike. The model also assumes that H crowds only H, that bare metal atoms crowd only each other, that a co-reactant's own O, N, halogen, Si, B, Al or Zn species crowd only each other (but for O beside a halide or oxide precursor), and that all the rest crowd each other. In DFT's layers those groups do crowd each other. The assumption stands in for a real layer's defects and for reactions on top of it, so the groups' amounts can add up to more than a real face holds. One further run has a single group. Where a layer was calculated in two cells, and its lone fragment binds more strongly in the wider one than in the narrower, that gain is left out, as is any smaller repulsion."}, "checks_against_measurements": ["This model missed our pass mark against published processes (70% of each outcome right, and temperatures within 50 K, better than guessing their median and 75% in order). So did an earlier version, whose cases guided its changes. It ran at its own doses, on flat faces, and is fitted to no case, but wasn't built blind to any. Growth counted, self-limited or not, at any temperature that the paper tried, unless one foreign solid stayed favoured. The figures are rev-vdW-DF2's. Its new cases are too few for a pass. Of 6 processes that grew the metal, it grew it in 3, but all of those are just old cases with one more dose. In 6 that grew an oxide or a nitride, it grew no metal, but nothing else either. For 7 precursors, its temperatures of decomposition were a mean 219 K from the published ones (42% of the absolute temperature; +162 K with its sign), or 120 K (23%; +40 K) if their carbon can become graphite, against 85 K for guessing their median. Many of the published ones are only upper bounds, and one is disputed. On the old cases, which are no test of the changes, it grew the metal in 19 of the 24 that did (RPBE in 4, and rev-vdW-DF2 in 2 if every adsorbate crowds every other), and wrongly in 3 of the 11 that didn't. It was off by 78 K (16%; +58 K) in 18 lowest reported temperatures of growth, against 47 K for guessing, and by 267 K (50%; +255 K) in 8 of decomposition, or 126 K (24%; +37 K) with graphite, against 86 K. Temperatures outside 50 to 650 °C count as those ends, and without graphite 9 of the 15 precursors didn't decompose below 650 °C. Most of the processes that grew the metal burn the ligands of Ru, Rh or Ir, and none confirms the model's growth from a chloride, or of a silicide or an aluminide.", "The model also missed our pass mark on published processes for Co, Cu, Ni, Pt, W and four nitrides, with no silicide or aluminide among them. They were listed beforehand, but the model was then changed after runs on closely related cycles, and a few weren't calculated. In rev-vdW-DF2 it grew the metal in 13 of 15 that did (7 if every adsorbate crowds every other, and 4 in RPBE), though two of those were only a Cu precursor's own decomposition. The count stayed at 13 until more of nitrogen's steps were added, which made it 14, but that came after these results had been seen, so the gain is no test. It grew the metal in just 2 of 12 more that had been set aside as poorer tests. It grew a conducting nitride in 2 of 10 that did, and only from 450 °C. Of 28 that gave an oxide, another nitride or nothing, it wrongly grew the conductor in 11 (4 with that crowding), and nothing in 14. With O₂ or O₃ as the only co-reactant, all 12 processes of Co, Cu, Ni and W really gave oxides, but it gave the metal in 7. It was off by a mean 122 K (23% of the absolute temperature; +89 K with its sign) in 11 lowest reported temperatures of growth, most of all on the nitrides, against 79 K for guessing their median. In 11 temperatures of decomposition, many only bounds and none on Cu or Ni, it was off by 264 K (51%; +264 K), or 135 K (26%; +84 K) with graphite, against 66 K. Those figures count as 650 °C the 2 that didn't grow below that, and the 7 that didn't decompose (1 with graphite).", "Against the tabulated enthalpies of 26 whole reactions of 12 precursors (halides, carbonyls and RuO₄), for each molecule of precursor, the mean absolute error was 1.57 eV (47% of the mean size) in rev-vdW-DF2, 1.59 (47%) in r²SCAN+rVV10, 1.94 (57%) in optB88-vdW and 1.76 (52%) in RPBE. Every one was too far uphill in every method, so the methods' spread doesn't show this error. VASP repeated three of them in all but RPBE, and was a further 0.05 to 0.36 eV uphill (2% to 13% of the error). In rev-vdW-DF2, 93 differences between them of over 0.3 eV (5.1 on average) were 15% off, and 95% had the right sign. So rev-vdW-DF2 missed our pass mark (0.5 eV and 15%). For 3 that burn two precursors' ligands, the mean absolute error was 5.53 eV (8.9% of the mean size) in rev-vdW-DF2, 4.46 (7.1%) in r²SCAN+rVV10, 5.67 (9.1%) in optB88-vdW and 4.88 (7.8%) in RPBE. So rev-vdW-DF2 missed our pass mark (the same).", "Against 15 barriers of small molecules on Ru, Rh, Ir and NiAl, derived from measurements (three are those of functionals that match molecular beams, one of them RPBE), the mean absolute error was 0.41 eV (46% of the mean size) in rev-vdW-DF2, 0.50 (55%) in r²SCAN+rVV10, 0.35 (39%) in optB88-vdW and 0.16 (18%) in RPBE. On average rev-vdW-DF2 put the 7 from the gas 0.56 eV (77%) too low, the 5 splittings on the surface 0.29 eV (31%) too low and the 3 recombinations 0.28 eV (22%) too high. In rev-vdW-DF2, 29 differences between them of over 0.2 eV (0.87 on average) were 58% off, and 86% had the right sign. So rev-vdW-DF2 missed our pass mark (0.2 eV and 25%, with differences under 50% off and 85% right in sign). RPBE met it. Trends between faces are barely tested. No measured case had a halogen, a precursor or a large ligand, or was on Mo or a silicide.", "Against 9 binding energies of H, O and small molecules on Ru, Rh and Ir, derived from measurements, the mean absolute error was 0.33 eV (29% of the mean size) in rev-vdW-DF2, 0.49 (43%) in r²SCAN+rVV10, 0.33 (29%) in optB88-vdW and 0.29 (25%) in RPBE. In rev-vdW-DF2, all of them were too strong. RPBE's error is mostly that of NH₃ and two alkanes, which it binds too weakly or not at all. In rev-vdW-DF2, 7 differences between them of over 0.2 eV (0.61 on average) were 25% off, and 100% had the right sign. So rev-vdW-DF2 missed our pass mark (0.2 eV and 25%, with differences under 50% off and 85% right in sign). Trends between faces are barely tested. No measured case had a halogen, a precursor or a large ligand, or was on Mo or a compound."], "this_network": {"fragments": 49, "steps": {"with a saddle": 75, "with no saddle on their lowest proposed path": 1}, "layers": 11}, "how_steps_are_given": "Each functional's list is the reaction energy and the barrier (electronic, in eV), and log10 of the rate constant per second at 200, 300 and 400 °C. All are for the bare face, and count from reactants that lie apart, so crowding changes them. A rate is the constant times each reactant's coverage, and a landing's is for one site at its dose's pressure. The bonds and the prefactor are rev-vdW-DF2's, and the prefactor goes with the electronic barrier at 300 °C. The lists of fastest steps rank only scissions, chosen transfers and desorption, and not additions or most other reverse steps, which may be faster.", "cycle": {"simulation": "rev-vdW-DF2's at 400 °C", "outcome": "no growth of Ni, with solid C favoured", "route": "A closed route for one unit of film, which doesn't run at any useful rate. It's pieced together from the commonest steps in any of that simulation's cycles, with a preference for taking up a co-reactant and for ordinary by-products.", "net": {"reaction": "Ni(acac)2(g) + CH3OH(g) → Ni(s) + 2 Hacac(g) + HCHO(g)", "electronic energy, and free energy at 200, 300 and 400 °C with each gas at 1 bar, in eV": {"rev-vdW-DF2": [0.61, -0.41, -0.58, -0.76], "r²SCAN+rVV10": [0.97, -0.05, -0.23, -0.4], "optB88-vdW": [0.78, -0.24, -0.42, -0.59], "RPBE": [0.46, -0.56, -0.74, -0.91]}, "agreement": "The functionals agree on the sign at 300 °C, where they differ by up to 0.51 eV, or 104% of its mean size.", "by_other_methods": {"about": "Enthalpy at 298 K, partly from measurement. The gases and the solid's free atoms are in each method, in Gaussians, with rev-vdW-DF2's vibrations. The atoms condense by their elements' measured enthalpies of sublimation (CRC Handbook, 2000), and a compound forms from its elements in rev-vdW-DF2. It has no spin–orbit coupling, whose lowering of a heavy atom would put deposition further downhill. No rate or simulation uses it. Against the tabulated enthalpies of 12 reductions of gaseous halides and oxides by H₂, the mean absolute error was 0.46 eV (20% of the mean size) in ωB97M-V, 0.55 (23%) in ωB97M(2) and 0.35 (15%) in CCSD(T). So ωB97M-V missed our pass mark (0.5 eV and 15%). On the 26 reactions by which the slabs' methods were checked, the mean absolute error was 0.72 eV (21% of the mean size) in ωB97M-V, 0.85 (25%) in ωB97M(2) and 0.32 (9.4%) in CCSD(T). On the 3 that burn ligands, the mean absolute error was 1.68 eV (2.7% of the mean size) in ωB97M-V, 1.68 (2.7%) in ωB97M(2) and 0.32 (2.1%) in CCSD(T) (on the 1 that gave a value). No scored case had Rh or Ir. The double hybrid ωB97M(2) can break down on Ni and Co complexes: it gives 4.0 eV for Ni(CO)4 → Ni + 4 CO, over twice CCSD(T)'s 1.9. No scored case had Co.", "enthalpy_at_25_°C_eV": {"CCSD(T)": 0.83, "ωB97M-V": 0.38, "ωB97M(2)": 1.07}}}, "doses": [{"dose": "Ni(acac)2", "sum": "Ni(acac)2(g) + 2 CHC* → Ni(s) + 2 Hacac(g) + 2 C2*", "steps": [{"step": "Ni(acac)2(g) → Ni(acac)2*", "rev-vdW-DF2": [-2.17, 0.0, 3.7, 3.7, 3.6], "r²SCAN+rVV10": [-2.93, 0.0, 3.7, 3.7, 3.6], "optB88-vdW": [-2.18, 0.0, 3.7, 3.7, 3.6], "RPBE": [1.53, 1.53, -20.2, -17.4, -15.4]}, {"step": "Ni(acac)2* → Ni(acac)* + acac*", "note": "Its lowest proposed path only rose, with no saddle, so the barrier is a lower bound for that path.", "rev-vdW-DF2": [0.31, 0.6, 7.4, 8.6, 9.4], "r²SCAN+rVV10": [0.21, 0.39, 9.7, 10.5, 11.1], "optB88-vdW": [0.26, 0.52, 8.3, 9.3, 10.0], "RPBE": [-0.87, 0.25, 11.2, 11.7, 12.1], "log10_prefactor": 13.9}, {"step": "Ni(acac)* → Ni* + acac*", "rev-vdW-DF2": [0.36, 0.71, 4.5, 5.6, 6.5], "r²SCAN+rVV10": [0.31, 0.67, 4.8, 6.0, 6.8], "optB88-vdW": [0.48, 0.82, 3.3, 4.7, 5.7], "RPBE": [1.34, 1.74, -6.5, -3.4, -1.2], "bonds_at_the_saddle": "Ni–O 2.44 Å", "log10_prefactor": 11.9}, {"step": "CHC* → C2* + H*", "times": "2", "rev-vdW-DF2": [0.51, 1.3, 1.0, 3.1, 4.7], "r²SCAN+rVV10": [0.42, 1.28, 1.2, 3.3, 4.8], "optB88-vdW": [0.53, 1.35, 0.4, 2.6, 4.2], "RPBE": [0.57, 1.35, 0.4, 2.7, 4.3], "bonds_at_the_saddle": "C–H 1.46 Å", "log10_prefactor": 14.5}, {"step": "acac* + H* → Hacac*", "times": "2", "rev-vdW-DF2": [0.47, 1.11, 2.2, 4.2, 5.6], "r²SCAN+rVV10": [0.71, 1.39, -0.7, 1.8, 3.6], "optB88-vdW": [0.45, 1.13, 2.0, 4.0, 5.5], "RPBE": [0.28, 1.03, 3.0, 4.9, 6.2], "bonds_at_the_saddle": "O–H 1.39 Å", "log10_prefactor": 14.0}, {"step": "Hacac* → Hacac(g)", "times": "2", "rev-vdW-DF2": [1.13, 1.13, 7.1, 9.1, 10.5], "r²SCAN+rVV10": [1.55, 1.55, 2.7, 5.5, 7.4], "optB88-vdW": [1.15, 1.15, 7.0, 9.0, 10.4], "RPBE": [-0.7, 0.0, 13.0, 13.1, 13.1], "log10_prefactor": 19.1}, {"step": "Ni* → Ni(s)", "reaction_energy_eV": {"rev-vdW-DF2": -1.17, "r²SCAN+rVV10": -1.26, "optB88-vdW": -1.11, "RPBE": -1.05}}]}, {"dose": "CH3OH", "sum": "CH3OH(g) + 2 C2* → HCHO(g) + 2 CHC*", "steps": [{"step": "CH3OH(g) → CH3OH*", "rev-vdW-DF2": [-0.58, 0.0, 5.2, 5.1, 5.1], "r²SCAN+rVV10": [-0.75, 0.0, 5.2, 5.1, 5.1], "optB88-vdW": [-0.63, 0.0, 5.2, 5.1, 5.1], "RPBE": [0.0, 0.0, 1.6, 1.8, 2.0]}, {"step": "CH3OH* → CH3O* + H*", "rev-vdW-DF2": [-0.59, 0.9, 5.5, 6.9, 7.8], "r²SCAN+rVV10": [-0.82, 0.88, 5.8, 7.1, 8.0], "optB88-vdW": [-0.56, 0.95, 5.0, 6.4, 7.4], "RPBE": [-0.31, 1.06, 3.8, 5.4, 6.6], "bonds_at_the_saddle": "O–H 1.31 Å", "log10_prefactor": 14.8}, {"step": "CH3O* → HCHO* + H*", "rev-vdW-DF2": [0.24, 0.88, 5.1, 6.4, 7.4], "r²SCAN+rVV10": [0.39, 1.0, 3.9, 5.5, 6.6], "optB88-vdW": [0.31, 0.97, 4.1, 5.7, 6.8], "RPBE": [0.39, 1.0, 3.8, 5.4, 6.5], "bonds_at_the_saddle": "C–H 1.52 Å", "log10_prefactor": 14.2}, {"step": "HCHO* → HCHO(g)", "rev-vdW-DF2": [1.02, 1.02, 7.0, 8.7, 9.9], "r²SCAN+rVV10": [1.3, 1.3, 4.0, 6.2, 7.8], "optB88-vdW": [1.02, 1.02, 7.0, 8.7, 9.9], "RPBE": [0.23, 0.23, 13.0, 13.1, 13.1], "log10_prefactor": 17.7}, {"step": "C2* + H* → CHC*", "times": "2", "rev-vdW-DF2": [-0.51, 0.79, 5.5, 6.9, 7.9], "r²SCAN+rVV10": [-0.42, 0.86, 4.7, 6.3, 7.4], "optB88-vdW": [-0.53, 0.82, 5.1, 6.6, 7.6], "RPBE": [-0.57, 0.78, 5.6, 7.0, 7.9], "bonds_at_the_saddle": "C–H 1.46 Å", "log10_prefactor": 13.8}]}]}, "competing_reactions": {"fastest_steps_of_each_reactant_and_ligand": {"Ni(acac)2*": [{"step": "Ni(acac)2* → Ni(CH3C(O)CHC(CH2)O)(acac)* + H*", "rev-vdW-DF2": [-0.3, 0.44, 10.3, 10.9, 11.4], "r²SCAN+rVV10": [-0.62, 0.17, 13.0, 13.1, 13.1], "optB88-vdW": [-0.28, 0.49, 9.8, 10.5, 11.0], "RPBE": [-0.27, 0.43, 10.5, 11.1, 11.5], "bonds_at_the_saddle": "C–H 1.45 Å", "log10_prefactor": 14.8}, {"step": "Ni(acac)2* → Ni(acac)* + acac*", "values": "as above"}, {"step": "Ni(acac)2* + H* → Ni(acac)* + Hacac*", "note": "Its top is the highest of several saddles.", "rev-vdW-DF2": [0.78, 1.18, 0.7, 3.1, 4.9], "r²SCAN+rVV10": [0.92, 1.28, -0.3, 2.3, 4.2], "optB88-vdW": [0.71, 1.09, 1.6, 3.9, 5.5], "RPBE": [-0.58, 0.56, 7.3, 8.6, 9.5], "bonds_at_the_saddle": "Ni–O 2.45 Å, O–H 0.99 Å", "log10_prefactor": 13.6}, {"step": "Ni(acac)2* → Ni(acac)2(g)", "rev-vdW-DF2": [2.17, 2.17, -2.7, 1.5, 4.3], "r²SCAN+rVV10": [2.93, 2.93, -10.7, -5.2, -1.3], "optB88-vdW": [2.18, 2.18, -2.7, 1.4, 4.3], "RPBE": [-1.53, 0.0, 13.0, 13.1, 13.1], "log10_prefactor": 20.6}], "CH3OH*": [{"step": "acac* + CH3OH* → Hacac* + CH3O*", "rev-vdW-DF2": [-0.12, 0.16, 11.7, 11.7, 11.8], "r²SCAN+rVV10": [-0.11, 0.15, 11.8, 11.8, 11.9], "optB88-vdW": [-0.12, 0.17, 11.6, 11.6, 11.7], "RPBE": [-0.02, 0.44, 8.7, 9.3, 9.7], "bonds_at_the_saddle": "O–H 1.21 Å, O–H 1.20 Å", "log10_prefactor": 13.1}, {"step": "CH3OH* → CH3OH(g)", "rev-vdW-DF2": [0.58, 0.58, 10.4, 11.3, 11.9], "r²SCAN+rVV10": [0.75, 0.75, 8.6, 9.8, 10.6], "optB88-vdW": [0.63, 0.63, 9.8, 10.8, 11.5], "RPBE": [0.0, 0.0, 13.0, 13.1, 13.1], "log10_prefactor": 16.4}, {"step": "CH3OH* → CH2OH* + H*", "rev-vdW-DF2": [0.05, 0.81, 5.7, 6.9, 7.7], "r²SCAN+rVV10": [0.02, 0.98, 3.8, 5.4, 6.5], "optB88-vdW": [0.19, 0.91, 4.6, 6.0, 7.0], "RPBE": [0.42, 0.93, 4.5, 5.9, 6.9], "bonds_at_the_saddle": "C–H 1.56 Å", "log10_prefactor": 14.0}], "acac*": [{"step": "acac* + CH3OH* → Hacac* + CH3O*", "values": "as above"}, {"step": "acac* → CH3C(O)CHC(CH2)O* + H*", "rev-vdW-DF2": [-0.05, 0.72, 7.3, 8.4, 9.2], "r²SCAN+rVV10": [-0.11, 0.85, 5.8, 7.2, 8.2], "optB88-vdW": [0.0, 0.74, 7.0, 8.2, 9.0], "RPBE": [0.05, 0.65, 7.9, 8.9, 9.7], "bonds_at_the_saddle": "C–H 1.47 Å", "log10_prefactor": 14.7}]}, "the_precursor_alone": {"about": "One dose and purge of the precursor on the clean face at 400 °C, in rev-vdW-DF2's simulation.", "gases_given_off_less_taken_up_per_nm2": {"H2(g)": 11, "CO(g)": 6.3, "Ni(acac)2(g)": -1.6, "CH2CO(g)": 0.056}, "left_on_each_nm2": {"C2*": 4.7, "C*": 0.093}, "one_of_its_routes": "Ni(acac)2(g) → Ni(s) + 4 CO(g) + 7 H2(g) + 3 C2*", "steps": [{"step": "Ni(acac)2(g) → Ni(acac)2*", "values": "as above"}, {"step": "Ni(acac)2* → Ni(CH3C(O)CHC(CH2)O)(acac)* + H*", "values": "as above"}, {"step": "Ni(CH3C(O)CHC(CH2)O)(acac)* → Ni(acac)* + CH3C(O)CHC(CH2)O*", "rev-vdW-DF2": [0.56, 0.98, 3.1, 5.0, 6.2], "r²SCAN+rVV10": [0.72, 1.06, 2.3, 4.2, 5.6], "optB88-vdW": [0.54, 0.96, 3.4, 5.2, 6.4], "RPBE": [-0.55, 0.63, 6.8, 8.0, 8.8], "bonds_at_the_saddle": "Ni–O 2.53 Å", "log10_prefactor": 13.6}, {"step": "Ni(acac)* → Ni(CH3C(O)CHC(CH2)O)* + H*", "rev-vdW-DF2": [-0.26, 0.46, 8.8, 9.4, 9.8], "r²SCAN+rVV10": [-0.41, 0.36, 9.8, 10.2, 10.5], "optB88-vdW": [-0.16, 0.6, 7.3, 8.1, 8.7], "RPBE": [0.6, 1.32, -0.3, 1.8, 3.3], "bonds_at_the_saddle": "C–H 1.45 Å", "log10_prefactor": 13.4}, {"step": "Ni(CH3C(O)CHC(CH2)O)* → Ni* + CH3C(O)CHC(CH2)O*", "rev-vdW-DF2": [0.57, 0.85, 4.1, 5.7, 6.8], "r²SCAN+rVV10": [0.6, 0.94, 3.2, 4.9, 6.1], "optB88-vdW": [0.65, 0.84, 4.2, 5.8, 6.8], "RPBE": [0.79, 0.92, 3.3, 5.0, 6.2], "bonds_at_the_saddle": "Ni–O 2.52 Å", "log10_prefactor": 13.1}, {"step": "CH3C(O)CHC(CH2)O* → CH2C(O)CHC(CH2)O* + H*", "times": "2", "rev-vdW-DF2": [-0.03, 0.59, 7.7, 8.6, 9.2], "r²SCAN+rVV10": [-0.01, 0.77, 5.8, 7.0, 7.9], "optB88-vdW": [0.06, 0.66, 7.0, 8.0, 8.7], "RPBE": [0.25, 0.73, 6.3, 7.4, 8.2], "bonds_at_the_saddle": "C–H 1.47 Å", "log10_prefactor": 13.8}, {"step": "CH2C(O)CHC(CH2)O* → CH2C(O)CHCO* + CH2*", "times": "2", "rev-vdW-DF2": [0.37, 0.98, 4.1, 5.8, 7.0], "r²SCAN+rVV10": [0.48, 1.06, 3.2, 5.1, 6.4], "optB88-vdW": [0.49, 1.02, 3.7, 5.4, 6.7], "RPBE": [0.43, 0.96, 4.3, 5.9, 7.1], "bonds_at_the_saddle": "C–C 2.04 Å", "log10_prefactor": 14.4}, {"step": "CH2C(O)CHCO* → CH2C(CH)O* + CO*", "times": "2", "rev-vdW-DF2": [-0.39, 0.61, 7.4, 8.5, 9.2], "r²SCAN+rVV10": [-0.12, 0.84, 4.9, 6.4, 7.5], "optB88-vdW": [-0.4, 0.62, 7.3, 8.4, 9.2], "RPBE": [-0.54, 0.52, 8.3, 9.2, 9.9], "bonds_at_the_saddle": "C–C 1.86 Å", "log10_prefactor": 13.8}, {"step": "CH2C(CH)O* → CH2CO* + CH*", "times": "2", "rev-vdW-DF2": [-0.19, 0.53, 8.0, 9.0, 9.7], "r²SCAN+rVV10": [0.01, 0.6, 7.3, 8.4, 9.2], "optB88-vdW": [-0.16, 0.54, 7.9, 8.9, 9.6], "RPBE": [-0.27, 0.49, 8.5, 9.4, 10.0], "bonds_at_the_saddle": "C–C 1.92 Å", "log10_prefactor": 13.7}, {"step": "CH2CO* → CHCO* + H*", "times": "2", "rev-vdW-DF2": [-0.42, 0.43, 10.0, 10.6, 11.0], "r²SCAN+rVV10": [-0.39, 0.49, 9.4, 10.1, 10.6], "optB88-vdW": [-0.33, 0.55, 8.8, 9.6, 10.2], "RPBE": [-0.35, 0.49, 9.4, 10.0, 10.5], "bonds_at_the_saddle": "C–H 1.39 Å", "log10_prefactor": 14.4}, {"step": "CHCO* → CO* + CH*", "times": "2", "rev-vdW-DF2": [-0.83, 0.31, 10.2, 10.8, 11.2], "r²SCAN+rVV10": [-0.58, 0.49, 8.3, 9.2, 9.8], "optB88-vdW": [-0.88, 0.3, 10.3, 10.9, 11.2], "RPBE": [-0.91, 0.24, 10.9, 11.4, 11.7], "bonds_at_the_saddle": "C–C 1.80 Å", "log10_prefactor": 13.5}, {"step": "CO* → CO(g)", "times": "4", "rev-vdW-DF2": [2.01, 2.01, -4.7, -1.1, 1.4], "r²SCAN+rVV10": [2.03, 2.03, -4.9, -1.3, 1.2], "optB88-vdW": [1.93, 1.93, -3.9, -0.4, 2.0], "RPBE": [1.48, 1.48, 1.0, 3.6, 5.4], "log10_prefactor": 16.5}, {"step": "CH2* → CH* + H*", "times": "2", "rev-vdW-DF2": [-0.38, 0.29, 10.8, 11.2, 11.5], "r²SCAN+rVV10": [-0.29, 0.35, 10.0, 10.6, 11.0], "optB88-vdW": [-0.36, 0.31, 10.5, 10.9, 11.3], "RPBE": [-0.33, 0.32, 10.4, 10.9, 11.3], "bonds_at_the_saddle": "C–H 1.67 Å", "log10_prefactor": 13.7}, {"step": "2 CH* → C2H2*", "times": "3", "rev-vdW-DF2": [-0.32, 0.75, 5.0, 6.5, 7.4], "r²SCAN+rVV10": [-0.52, 0.66, 6.0, 7.3, 8.1], "optB88-vdW": [-0.28, 0.78, 4.6, 6.1, 7.2], "RPBE": [-0.31, 0.78, 4.7, 6.2, 7.2], "bonds_at_the_saddle": "C–C 1.90 Å", "log10_prefactor": 13.0}, {"step": "C2H2* → CHC* + H*", "times": "3", "rev-vdW-DF2": [0.31, 1.13, 2.9, 4.8, 6.1], "r²SCAN+rVV10": [0.29, 1.13, 2.9, 4.8, 6.2], "optB88-vdW": [0.34, 1.17, 2.4, 4.4, 5.8], "RPBE": [0.39, 1.24, 1.7, 3.9, 5.3], "bonds_at_the_saddle": "C–H 1.77 Å", "log10_prefactor": 14.7}, {"step": "CHC* → C2* + H*", "times": "3", "values": "as above"}, {"step": "2 H* → H2*, with no saddle by assumption", "times": "7", "note": "Many starts of H2* fell apart as they relaxed on the learned potential PET-MAD, so the simulation lets it split and rejoin with no saddle, beside any path that has one. DFT didn't test that.", "reaction_energy_eV": {"rev-vdW-DF2": 0.82, "r²SCAN+rVV10": 0.85, "optB88-vdW": 0.79, "RPBE": 0.76}}, {"step": "H2* → H2(g)", "times": "7", "rev-vdW-DF2": [0.26, 0.26, 11.8, 12.2, 12.4], "r²SCAN+rVV10": [0.35, 0.35, 10.9, 11.4, 11.7], "optB88-vdW": [0.2, 0.2, 12.5, 12.7, 12.9], "RPBE": [0.0, 0.0, 13.0, 13.1, 13.1], "log10_prefactor": 14.4}, {"step": "Ni* → Ni(s)", "values": "as above"}]}, "by_thermodynamics": {"about": "Each reactant's most favourable overall reaction by itself or with the film, whatever its rate, among the calculated solids and this network's gases, by rev-vdW-DF2's free energy at 300 °C.", "Ni(acac)2": {"reaction": "Ni(acac)2(g) → Ni(s) + 9/2 C(s) + 2 CO2(g) + 7/2 CH4(g)", "electronic energy, and free energy at 200, 300 and 400 °C with each gas at 1 bar, in eV": {"rev-vdW-DF2": [-2.75, -5.83, -6.41, -6.97], "r²SCAN+rVV10": [-2.54, -5.63, -6.2, -6.77], "optB88-vdW": [-2.71, -5.79, -6.37, -6.93], "RPBE": [-3.05, -6.14, -6.71, -7.27]}, "agreement": "The functionals agree on the sign at 300 °C, where they differ by up to 0.51 eV, or 8% of its mean size."}, "CH3OH": {"reaction": "CH3OH(g) → 1/4 CO2(g) + 3/4 CH4(g) + 1/2 H2O(g)", "electronic energy, and free energy at 200, 300 and 400 °C with each gas at 1 bar, in eV": {"rev-vdW-DF2": [-0.68, -0.99, -1.04, -1.09], "r²SCAN+rVV10": [-0.7, -1.01, -1.06, -1.11], "optB88-vdW": [-0.68, -0.99, -1.04, -1.1], "RPBE": [-0.78, -1.09, -1.15, -1.2]}, "agreement": "The functionals agree on the sign at 300 °C, where they differ by up to 0.11 eV, or 10% of its mean size."}}, "decomposition_in_the_gas": {"method": "Single points in Gaussian bases in our DFT code, on PBE0-D3(BJ) structures, for the single steps that a search with the learned potential OrbMol-v2 found likeliest. Saddles have transition-state theory's rates, and bonds that break without one a ceiling, from rejoining at every collision. The rates are for 10 Pa of the vapour in 100 Pa of N2, and are forward ones alone, so less is lost where the products rejoin. Surfaces, chains and routes of several steps aren't counted, and can be far faster. Against 5 measured rates of silanes' and aluminium alkyls' eliminations at high pressure, the rates were off by a mean factor of 18.1 in ωB97M-V, 19.8 in PBE0-D3(BJ) and 86.0 in r²SCAN-D4. As free-energy barriers, in ωB97M-V, 8 differences between them of over 0.2 eV (0.68 on average) were 29% off, and 100% had the right sign. So ωB97M-V missed our pass mark (tenfold, with differences under 50% off and 85% right in sign). No transition metal's rate was checked, nor the slowing at low pressure. These rates aren't in the simulation.", "Ni(acac)2": {"fastest_at_400_°C": "Ni(acac)2 → Ni(acac)(CH3) + CH3C(O)CHCO", "doubts": ["Some of these results are doubtful; see the notes after them."], "log10 of a ceiling on the calculated channels' forward rate per second at 200, 300 and 400 °C": {"ωB97M-V": [-10.2, -6.0, -3.0], "PBE0-D3(BJ)": [-9.4, -5.3, -2.4], "r²SCAN-D4": [-10.0, -4.3, -0.3], "ωB97M(2)": [-12.4, -6.2, -1.9], "CCSD(T)": [-10.5, -4.7, -0.6]}, "notes_on_the_results": {"doubts": ["The fastest channel, Ni(acac)2 → Ni(acac)(CH3) + CH3C(O)CHCO, needs a change of spin, so its real rate may be lower by many powers of ten.", "ωB97M-V's barrier of Ni(acac)2 → Ni(acac)(CH3) + CH3C(O)CHCO is 31 kJ/mol above CCSD(T)'s 192 (both electronic), so the main value is unsure."]}}, "CH3OH": {"fastest_at_400_°C": "CH3OH → CH3 + OH", "log10 of a ceiling on the calculated channels' forward rate per second at 200, 300 and 400 °C": {"ωB97M-V": [-27.2, -20.1, -15.0], "PBE0-D3(BJ)": [-26.3, -19.3, -14.4], "r²SCAN-D4": [-24.5, -17.9, -13.2], "ωB97M(2)": [-27.5, -20.3, -15.2], "CCSD(T)": [-26.8, -19.7, -14.8]}}}}, "simulated_growth": {"about": "Simulated every 25 °C. Growth is the metal's atoms a nm² in the last cycle, and counts from 0.15. It's unlimited, as in chemical vapour deposition, if it's over 30 or if a dose of the precursor by itself still deposits over a quarter as much after 200 to 1,900 s of it, on the shared steps, which lack any traps or routes that this cycle's add. That deposit may then still be changing, by tenfold or more. What one reactant deposits otherwise is named at about that share, and etching is a net loss of the metal. Such rates assume an endless supply of gas. Self-limited growth needn't be saturated, since the cycle may clear the residues that stop a reactant by itself. A window is where growth is self-limited, the metal's share of the deposit is within 9 at.% of the film's, the precursor doesn't go on depositing with its residues, and no foreign solid is named. One is named only if it's favoured at the end of every dose (in unlimited growth, of the precursor's), among the elements and the incomplete set of compounds, nearly all binary, that were calculated. The face also has to hold over one atom a nm² of each of its foreign elements, even if only in whole ligands, so a solid may be favoured within a window too. Of several, the one that gains most for each of its atoms is named, though another may be more stable. All four functionals put every checked deposition from a halide, a carbonyl or RuO4 too far uphill, by about half of its enthalpy's mean size, so a lack of growth, or etching, may be false even where they agree.", "doubt": "With no Hubbard U, rev-vdW-DF2 forms NiO from its elements with a static energy of -1.50 eV, 40% less in size than r²SCAN+rVV10's -2.51, so it may miss an oxide. The precursor's carbon has no sink in the model's main runs, so any that stays shuts the face, and limits the growth by assumption. A lack of deposition by the precursor alone, or a window's upper end, is therefore no sign that it's stable. In the other limit, if its carbon can also become graphite with no barrier, which may be too easy, the precursor alone first goes on depositing at 225 °C in rev-vdW-DF2. Only bare C atoms and chains become graphite, so any other fragments can jam the face, and delay that by over 100 K.", "rev-vdW-DF2": {"outcomes": {"50 to 650 °C": "no growth of Ni, with solid C favoured"}, "°C": [100, 150, 200, 250, 300, 350, 400], "Ni in a cycle": [0, 0, 0, 0, 0, 0, 0], "Ni from the precursor alone, with no sink for its carbon": [0, 0, 0, 0, 0, 0, 0], "Ni from the precursor alone, if its residues can form solids, and its carbon graphite, with no barrier": [0, 0, 0.069, 2.1, 30, 280, 1900], "C left in broken ligands by its first dose": [9.5, 9.5, 9.4, 9.0, 9.5, 9.5, 9.5], "at_400_°C_where_the_cycles_give_no_growth": {"left_on_each_nm2": {"C2*": 4.7, "C*": 0.093}, "most_limiting_step": "C2H2* → C2H2(g), in the dose and purge of CH3OH. Its barrier on the bare face is 2.83 eV. Made ten times faster both ways, it raises the growth a few cycles later from 0.00088 to 0.0046, the most of 31 tried that pile up no residue. Over the last 20 of 200 more cycles the mean growth is 0.0046 with that haste, and 0.00088 without."}}, "r²SCAN+rVV10": {"outcomes": {"50 to 650 °C": "no growth of Ni, with solid C favoured"}, "°C": [100, 150, 200, 250, 300, 350, 400], "Ni in a cycle": [0, 0, 0, 0, 0, 0, 0], "Ni from the precursor alone, with no sink for its carbon": [0, 0, 0, 0, 0, 0, 0], "Ni from the precursor alone, if its residues can form solids, and its carbon graphite, with no barrier": [0, 0.014, 0.41, 8.4, 110, 990, 6300], "C left in broken ligands by its first dose": [8.1, 9.5, 9.5, 9.5, 9.5, 9.5, 9.5], "at_400_°C_where_the_cycles_give_no_growth": {"left_on_each_nm2": {"C2*": 4.7}, "most_limiting_step": "C2H2* → C2H2(g), in the dose and purge of CH3OH. Its barrier on the bare face is 2.99 eV. Made ten times faster both ways, it raises the growth a few cycles later from 0.0016 to 0.007, the most of 28 tried that pile up no residue. Over the last 20 of 200 more cycles the mean growth is 0.007 with that haste, and 0.0016 without."}}, "optB88-vdW": {"outcomes": {"50 to 575 °C": "no growth of Ni, with solid C favoured", "600 to 650 °C": "self-limited growth, with solid C favoured"}, "°C": [100, 150, 200, 250, 300, 350, 400], "Ni in a cycle": [0, 0, 0, 0, 0, 0, 0], "Ni from the precursor alone, with no sink for its carbon": [0, 0, 0, 0, 0, 0, 0], "Ni from the precursor alone, if its residues can form solids, and its carbon graphite, with no barrier": [0, 0.018, 0.35, 8.0, 100, 850, 5300], "C left in broken ligands by its first dose": [9.7, 9.5, 9.4, 9.4, 9.5, 9.5, 9.5], "at_400_°C_where_the_cycles_give_no_growth": {"left_on_each_nm2": {"C2*": 4.7, "C*": 0.14}, "most_limiting_step": "C2H2* → C2H2(g), in the dose and purge of CH3OH. Its barrier on the bare face is 2.65 eV. Made ten times faster both ways, it raises the growth a few cycles later from 0.0045 to 0.033, the most of 33 tried that pile up no residue. Over the last 20 of 200 more cycles the mean growth is 0.033 with that haste, and 0.0045 without."}}, "RPBE": {"outcomes": {"50 to 650 °C": "no growth of Ni"}, "°C": [100, 150, 200, 250, 300, 350, 400], "Ni in a cycle": [0, 0, 0, 0, 0, 0, 0], "Ni from the precursor alone, with no sink for its carbon": [0, 0, 0, 0, 0, 0, 0], "Ni from the precursor alone, if its residues can form solids, and its carbon graphite, with no barrier": [0, 0, 0, 0, 0, 0, 0], "C left in broken ligands by its first dose": [0, 0, 0, 0, 0, 0, 0], "at_400_°C_where_the_cycles_give_no_growth": {"left_on_each_nm2": {}}}, "rev-vdW-DF2, if every adsorbate crowds every other": {"50 to 650 °C": "no growth of Ni, with solid C favoured"}}, "one_simulated_cycle": {"about": "Cycle 9 of rev-vdW-DF2's simulation at 400 °C, on each nm². Only the largest amounts are given.", "doses": [{"dose": "Ni(acac)2", "gases_given_off_less_taken_up": {"H2(g)": 0.007}, "left_after_its_purge": {"C2*": 4.7, "C*": 0.093}}, {"dose": "CH3OH", "gases_given_off_less_taken_up": {"H2(g)": 0.093, "CH3OH(g)": -0.067, "HCHO(g)": 0.036, "CO(g)": 0.031}, "left_after_its_purge": {"C2*": 4.7, "C*": 0.093}}]}, "simulated_window_up_to_400_°C": {"rev-vdW-DF2": "none", "r²SCAN+rVV10": "none", "optB88-vdW": "none", "RPBE": "none", "agreement": "No functional has one.", "rev-vdW-DF2, if every adsorbate crowds every other": "none"}}